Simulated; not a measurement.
{"property": "XPS core-level shifts at a defect", "host": "hexagonal La₂O₃", "formula": "La2O3", "space_group": "P-3m1", "defect": "Ge on a site of La", "symbol": "Ge_La(+1)", "charge": 1, "series": ["Core-level shifts of the host's atoms around a guest on a site of La in hexagonal La₂O₃"], "method": "Every value is calculated by DFT, and not measured, in the plane-wave PAW program VASP 6.6.1. The cell has 120 sites, on a lattice from r²SCAN in our DFT code, with one mean-value k-point, a cutoff of 410 eV, a finer grid for the density than usual and the PAW files Ge_d_GW, La and O. The start is the lowest state of this charge in an earlier search of many sites, shapes and spins, in r²SCAN and HSE06. Its relaxation is in the meta-GGA r²SCAN, as a closed shell. That state's bonds, charges and core levels are used to choose at most three atoms, within 5.5 Å of the defect. On that structure, r²SCAN, the screened hybrid HSE06 and the GGA PBEsol give each one's binding energy as the difference of two total energies (ΔSCF), without and with a whole core hole. Its electron leaves the cell, the valence electrons relax, and the atoms and the other core electrons are held. The hole has no spin, and there is no spin–orbit coupling. Such an energy holds a constant of the PAW file, so only its shift is given, from a reference in the same supercell. Our own code aligns each cell with the perfect one by its far atoms' core levels, and takes out the potential of a charged defect's images, as Kumagai and Oba's point charges (Phys. Rev. B 89, 195205) in the crystal's calculated static permittivity. Bader charges are from critic2, with the smooth valence density summed in the whole density's basins, so they can differ from all-electron ones. The warm-ups start from neutral atoms' density, which in a charged cell draws a harmless warning from VASP's mixer (BRMIX).", "definitions": "A positive shift is to a higher binding energy. It's that between two peaks of one sample, with one Fermi level, in the limit of few defects. A defect that moves the Fermi level also moves all the peaks together, which isn't counted. A charged defect's own potential is counted, with no screening by free carriers or by a nearby defect of the other sign. The initial-state part is from the Kohn–Sham core level in the ground state, and the screening part is the rest, which is negative where the electrons screen the hole better than at the reference. The final state is the one that an SCF with a closed shell reached, and there are no satellites, widths or intensities. Few atoms lie beside a dilute defect, so a shift doesn't show that its peak could be seen. A small v is a vacancy.", "lab_check": "This method missed its lab check, whose mark was a mean miss of 25%. On 36 shifts of a host's atom with one or two known bonds changed, r²SCAN's mean miss was 0.63 eV, or 56% of the measured shifts' mean size (59% in HSE06 and 52% in PBEsol). Of the 34 that were measured at 0.3 eV or more, it gave 33 the right sign and 1 almost no shift, but it gave the smaller shift of Si–H in silicon the wrong sign. All are lines of O, C, Si, Ge or As, so no metal's line was checked, and none was measured at a lone defect in a bulk crystal. They are of the same bond at a surface, at an interface or in a film, where its strain, screening and charge differ. Our shift was too large in 13 of the 14 where our defect was charged (mostly O–H), and too small in 15 of the 22 where it was neutral. On 6 shifts between two forms of a guest, mostly in heavily doped or implanted samples, r²SCAN's mean miss was 2.55 eV (89%), with every sign right. Most of that miss is from two shifts in SiO₂ between forms of opposite charge, which it made about 2.5 times too large.", "known_error": "In our tests in r²SCAN, a cell about twice as large moved 35 shifts at 16 charged defects by a mean 0.02 eV (1.5% of their mean size) and at most 0.08, and 12 shifts at 6 neutral ones by a mean 0.04 eV (6%) and at most 0.15, at a deep defect in silicon. A cutoff of 600 eV with harder PAW files for the light elements moved 20 shifts by a mean 0.01 eV (0.7%). Like atoms' core levels in the perfect cells differ by up to 0.04 eV, and mostly by under 0.01, so a shift of under 0.1 eV means little. Searching 61 defects again, with three times the random moves, found a lower state at 7 of their 183 stable charges (4%).", "notes": ["Ge's own line isn't given, as this defect is the reference for Ge's other forms in this crystal."], "lines": [{"line": "O 1s", "atom": "O3", "which": "the O whose bonds the defect changes most, or one of several such, which is on or near a site of its own, 1.8 Å from the nearest part of the defect", "neighbours_in_r²SCAN": "1 Ge at 1.78 Å and 3 La at 2.59 to 2.80 Å", "Bader_charge_in_r²SCAN_e": -1.34, "against": "the line of O on the same kind of site in the perfect crystal", "shift_eV": {"r²SCAN": 1.3, "HSE06": 1.34, "PBEsol": 1.18}, "shift_from_the_mean_line_of_all_its_sites_eV": {"r²SCAN": 1.43, "HSE06": 1.47, "PBEsol": 1.31}, "agreement_between_methods": "The three methods agree on the sign. They span 0.16 eV, or 13% of their mean size.", "parts_in_r²SCAN_eV": {"initial_state": 1.06, "screening": 0.24}, "alignment_and_images_included_in_r²SCAN_eV": -0.04, "reference_sites_in_r²SCAN": [{"share": 0.33, "neighbours": "6 La at 2.73 Å", "Bader_charge_e": -1.44, "shift_from_the_mean_eV": -0.27}, {"is_this_atom's": true, "share": 0.67, "neighbours": "4 La at 2.37 to 2.45 Å", "Bader_charge_e": -1.37, "shift_from_the_mean_eV": 0.13}]}, {"line": "O 1s", "atom": "O9", "which": "of the O at and around the defect, the one with the largest negative initial-state shift, which is on or near a site of its own, 3.6 Å from the nearest part of the defect", "neighbours_in_r²SCAN": "5 La at 2.39 to 2.85 Å", "Bader_charge_in_r²SCAN_e": -1.4, "against": "the line of O on the same kind of site in the perfect crystal", "shift_eV": {"r²SCAN": -0.19, "HSE06": -0.2, "PBEsol": -0.17}, "shift_from_the_mean_line_of_all_its_sites_eV": {"r²SCAN": -0.45, "HSE06": -0.47, "PBEsol": -0.43}, "agreement_between_methods": "The three methods agree on the sign. They span 0.03 eV, or 16% of their mean size.", "parts_in_r²SCAN_eV": {"initial_state": -0.27, "screening": 0.08}, "alignment_and_images_included_in_r²SCAN_eV": -0.04, "reference_sites_in_r²SCAN": [{"is_this_atom's": true, "share": 0.33, "neighbours": "6 La at 2.73 Å", "Bader_charge_e": -1.44, "shift_from_the_mean_eV": -0.27}, {"share": 0.67, "neighbours": "4 La at 2.37 to 2.45 Å", "Bader_charge_e": -1.37, "shift_from_the_mean_eV": 0.13}]}], "structure_in_r²SCAN": {"shape": "One Ge lies 0.79 Å from a 7-fold site of La, with 4 O at 1.77 to 1.82 Å.", "largest_force_eV_per_Å": 0.02, "triplet_above_the_closed_shell_at_this_structure_and_k_point_eV": 4.13, "nearest_and_most_shifted_atoms": {"columns": "atom, x, y and z (Å from the defect's middle), Bader charge (e), and initial-state shift (eV; La 3d and O 1s) from its own site in the perfect crystal, or for one of the defect's own atoms from its reference", "rows": ["Ge1 0.000 0.000 0.000 +2.36 –", "O2 0.000 1.752 -0.277 -1.34 +1.06", "O3 1.519 -0.879 -0.264 -1.34 +1.06", "O4 -1.521 -0.877 -0.262 -1.34 +1.06", "O5 0.000 0.005 1.815 -1.38 +0.94", "La6 2.019 -1.156 2.481 +2.10 +0.18", "La7 -2.021 -1.155 2.481 +2.10 +0.18", "La8 0.000 2.323 2.507 +2.10 +0.24", "O9 -0.002 -2.642 -2.376 -1.40 -0.27", "O10 2.288 1.307 -2.396 -1.41 -0.26", "O11 -2.289 1.309 -2.397 -1.41 -0.26", "La12 1.890 -3.385 -0.824 +2.12 +0.24", "La13 -1.892 -3.385 -0.824 +2.12 +0.23", "La14 1.984 3.335 -0.824 +2.12 +0.23", "La15 -1.986 3.335 -0.825 +2.12 +0.23", "La16 3.881 0.061 -0.834 +2.12 +0.19"]}, "primitive_cell_Å": ["3.9352 0.0000 0.0000", "-1.9676 3.4080 0.0000", "0.0000 0.0000 6.1270"], "supercell_matrix": [[2, 4, 0], [2, -2, 0], [-1, -2, -2]], "nearest_image_Å": 13.6}, "run_times": ["r²SCAN relaxation in VASP, with core levels and a triplet's single point (120 atoms): 2,466 s on 16 vCPUs (AMD EPYC).", "r²SCAN relaxation of the perfect cell in VASP, with core levels (120 atoms): 924 s on 16 vCPUs (AMD EPYC).", "r²SCAN single point in VASP, for Bader charges, with no result: 3,294 s on 16 vCPUs (AMD EPYC).", "r²SCAN single point in VASP, and its Bader charges in critic2 (120 atoms): 334 s on 32 vCPUs (AMD EPYC).", "r²SCAN single point in VASP, and its Bader charges in critic2 (120 atoms): 813 s on 16 vCPUs (AMD EPYC).", "r²SCAN single points without a core hole and with each, in VASP, from a semilocal warm-up (120 atoms): 1,210 s on 32 vCPUs (AMD EPYC).", "r²SCAN single points without a core hole and with each, in VASP, from a semilocal warm-up (120 atoms): 2,287 s on 16 vCPUs (AMD EPYC).", "HSE06 single point without a core hole, in VASP, from a semilocal warm-up, 2 runs (120 atoms): 1,653 to 1,922 s each on 16 vCPUs (AMD EPYC).", "HSE06 single point with a core hole, in VASP, from a semilocal warm-up, 4 runs (120 atoms): 1,625 to 1,890 s each on 16 vCPUs (AMD EPYC).", "PBEsol single points without a core hole and with each, in VASP, from a semilocal warm-up (120 atoms): 291 s on 32 vCPUs (AMD EPYC).", "PBEsol single point without a core hole, in VASP, from a semilocal warm-up (120 atoms): 240 s on 16 vCPUs (AMD EPYC).", "PBEsol single points without a core hole and with each, in VASP, from a semilocal warm-up (120 atoms): 1,022 s on 16 vCPUs (AMD EPYC)."]}